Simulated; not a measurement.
{"formula": "CoRuP", "space_group": "F-43m", "property": "plasma frequency and Fermi velocity", "method": {"name": "r²SCAN", "program": "The DFT code and BoltzTraP2 26.3.1", "known_error": "In our tests on 28 metals, its plasma frequencies missed the measured ones by 13% in the median and were mostly too high, most of all in the magnets Fe and FeSn, at 1.7 and 2.6 times the measured."}, "notes": ["BoltzTraP2 interpolated the bands from 1943 irreducible k-points. The sums over the Fermi surface are at 300 K, without spin–orbit coupling, averaged over magnetic domains. The plasma frequency is Drude's, unscreened. All electrons are taken to have one mean free path λ, which isn't calculated. Correlations that make electrons heavier are left out.", "These are the figures of the magnetic order that is given, and can change much with that order.", "The remaining notes are on the crystal's structure and ground state.", "r²SCAN puts the magnetic metals Cr, Fe and Co too low in energy beside many of their compounds, so one that has been made can seem unstable, most of all where that element is among its competing phases."], "caution": "The crystal's structure or ground state is in some doubt; see the notes after the results.", "structure": {"cell": {"a": 5.336}, "sites": [["Co", "4a", 0, 0, 0], ["Ru", "4b", 0.5, 0.5, 0.5], ["P", "4c", 0.25, 0.25, 0.25]], "relaxed_in": "r²SCAN", "starting_structure": "a calculated one from the Alexandria database"}, "values": {"plasma_frequency_eV": 5.02, "rms_fermi_velocity_1e5_m_per_s": 3.42, "resistivity_times_mean_free_path_1e-16_ohm_m2": 7.66}, "ground_state": {"method": "r²SCAN", "program": "dft", "energy_above_hull_meV_per_atom": 90, "magnetic_order": "antiferromagnetic", "kind_of_order_is_decided_in_this_method": false}, "notes_on_the_results": {"notes": ["On their own k-mesh, these sums have 1.04 states per eV and atom at the Fermi level.", "The remaining notes are on the crystal's structure and ground state.", "The crystal lies 90 meV per atom above another structure of this formula, one built by analogy with a form of FeCoP, in space group Pnma.", "The magnetic order is undecided, since the lowest states are too close to rank with confidence. DFT often gives a metal weak moments that the real one lacks, so this one's may not be real.", "In its magnetic order, a distortion strains the crystal by up to 0.6%, which is averaged out in the structure that is given."]}, "run_times": {"this_property": ["r²SCAN single point with band energies, 8 runs (6 atoms, 1,323 k-points, spin-polarised): from 5 s (bands at 98 k-points) to 35 s (bands at 972 k-points) on 16 vCPUs, summing to 2.8 min.", "BoltzTraP2, band interpolation and Boltzmann transport, 4 runs (6 atoms, 14 bands): from 10 s (98 irreducible k-points) to 29 s (1,943 irreducible k-points) on 4 vCPUs (AMD EPYC), summing to 63 s.", "Together these used 49 vCPU-minutes."]}}